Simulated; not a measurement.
{"formula": "BaGeTeO6", "space_group": "P312", "property": "point defect", "of": {"defect": "O vacancy"}, "method": {"name": "HSE06 supercell at one k-point, with the atoms held where r²SCAN left them after a search in PBEsol, and corrected for its size", "program": "VASP 6.6.1, with our DFT code for the band gap and the permittivities, and pydefect 0.10.1 for the correction", "known_error": "Seven anion vacancies' levels were 0.5 eV from measured ones on average."}, "notes": ["Charges from +2 to 0 were calculated, in a supercell of 72 atoms whose images lie 10.2 Å apart. There, at one mean-value k-point, away from Γ, VASP relaxed six defect structures with PBEsol, and then, with r²SCAN, the best at each charge that the defect held. A relaxation stops, often at its first step in the second functional, once it is predicted to gain under 4 meV more in the first or 8 meV in the second, and that gain is counted. One that runs out of steps may have up to 50 meV left. The size correction (after Kumagai and Oba) uses a static permittivity of 7.8 to 10.6 by axis.", "VASP then ran HSE06 on three of the defect's structures and on the perfect cell, with the atoms held. Those are the states that were stable in r²SCAN or might become so, and the hybrid hasn't tested any other charge. The valence-band top is the perfect cell's highest level, moved by r²SCAN's step from its k-point to the true top, and the gap of 5.0 eV is HSE06's by our DFT code. These values leave out spin–orbit coupling, which hardly changes the ground state's gap.", "The remaining notes are on the crystal's structure and ground state.", "The gap in r²SCAN is typically 20 to 30% too narrow, by our tests."], "caution": "Some of these results are doubtful; see the notes after them.", "values": {"host_band_gap_eV": 5.03, "stable_charges": [2, 1, 0], "further_charges_may_be_stable": true, "transition_levels": [{"charges": "+2/+1", "above_valence_band_eV": 2.36, "below_conduction_band_eV": 2.67}, {"charges": "+1/0", "above_valence_band_eV": 2.39, "below_conduction_band_eV": 2.64}]}, "structure": {"cell": {"a": 5.11, "c": 5.848}, "sites": [["Ba", "1a", 0, 0, 0], ["Ge", "1d", "1/3", "2/3", 0.5], ["Te", "1f", "2/3", "1/3", 0.5], ["O", "6l", 0.0039, 0.3885, 0.6856]], "relaxed_in": "r²SCAN", "starting_structure": "a calculated one, made by putting other elements into a structure from the Materials Project or the Crystallography Open Database and relaxing it with the learned potential PET-OMat"}, "ground_state": {"method": "r²SCAN", "program": "our DFT code", "energy_above_hull_meV_per_atom": 0, "magnetic_order": "none"}, "notes_on_the_results": {"notes": ["As the Fermi level rises through the gap, the defect's charge goes from +2 to +1, then 0. (+2/+1) lies 2.36 eV above the valence-band top and 2.67 eV below the conduction-band bottom. (+1/0) lies 2.39 eV above the valence-band top and 2.64 eV below the conduction-band bottom. No negative state was found to be stable in the gap.", "Counting from the valence-band top, the study from r²SCAN's energies, in the same gap, has (+2/+1) at 2.30 eV; (+1/0) at 2.40 eV.", "At a charge of +2, its nearest Ge (at first 1.91 Å away) moves about 0.3 Å outwards, and its nearest Te (at first 1.93 Å away) moves about 0.25 Å outwards. At a charge of +1, with one unpaired electron and 92% of the atoms' spin on four O and one Te, its nearest Ge (at first 1.91 Å away) moves about 0.35 Å outwards, and its nearest Te (at first 1.93 Å away) moves by under 0.05 Å on average. At a charge of 0, its nearest Ge (at first 1.91 Å away) moves about 0.4 Å outwards, and its nearest Te (at first 1.93 Å away) moves about 0.25 Å inwards.", "No run was made at a negative charge, since the search stops where PBEsol shows no level of the defect's own for more electrons, so such a state isn't ruled out.", "The charge +1 is stable by only 0.02 eV, which is within this method's error, so it may not be stable at all. HSE06 often makes so wide a gap too narrow, by a few tenths of an eV or, in the widest, by over 2 eV, so levels may lie further from one edge or both than is given, and one just inside the true gap may be missed.", "Another form of this crystal is 3 meV per atom lower, so this one may be unstable to a distortion that this supercell can't hold."]}, "run_times": {"this_property": ["Our DFT code, r²SCAN single point (9 atoms, 81 k-points): 8 s on 4 vCPUs (Intel Xeon).", "Our DFT code, HSE06 single point with band energies (9 atoms, 4×4×4 k-mesh, bands at 1 k-point): 23 s on 16 vCPUs (AMD EPYC).", "Our DFT code, r²SCAN single point with band energies (9 atoms, 180 k-points, bands at 4 k-points): 15 s on 4 vCPUs (AMD EPYC).", "Our DFT code, r²SCAN DFPT Γ-point phonons, permittivity and Born charges with their ground state (9 atoms, 81 k-points, further k-points of its own for the field's response): 20 s on 16 vCPUs (AMD EPYC).", "pydefect, finite-size charge corrections, 8 runs: 2 to 3 s each on 4 vCPUs, summing to 19 s.", "Its runs, timed or not, include those on the perfect crystal, and the semilocal search for the defect's structures."]}}